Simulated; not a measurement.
{"title": "SiCl₂(g) + Cl* → SiCl₃*, at a surface Si atom on Cl-covered Si(111)", "sort": "insertion in a surface bond", "process": "epitaxy on Si from the vapour, or its doping, pretreatment or contamination", "equation": "SiCl₂(g) + Cl* → SiCl₃*", "surface": "Cl-covered Si(111): unreconstructed. Each dangling bond bears Cl. The site is a surface Si atom. In the equation, * marks a group on the surface.", "molecules": ["dichlorosilylene"], "series": [{"series": "insertion in a surface bond, as the face changes (reaction: SiCl₂(g) + Cl* → SiCl₃*; crystal: Si; cover of the other sites: Cl)", "what_changes": "the face", "here": "(111), at a surface Si atom"}, {"series": "insertion in a surface bond, as the reaction changes (crystal: Si; face: (111); cover of the other sites: Cl; at a surface Si atom)", "what_changes": "the reaction", "here": "SiCl₂(g) + Cl* → SiCl₃*"}, {"series": "insertion in a surface bond, as the crystal changes (reaction: SiCl₂(g) + Cl* → SiCl₃*; face: (111); cover of the other sites: Cl)", "what_changes": "the crystal", "here": "Si, at a surface Si atom"}], "method": {"slab": "The slab has 8 atomic layers, and was built at the bulk's r²SCAN+rVV10 lattice constants. Its lowest two layers are held, as is the underside's ending of H. The top's reconstruction and cover were chosen, and weren't tested against others. For this record DFT relaxed all but the 27 held atoms of the slab's 90 (Si₇₂H₉Cl₉), in a periodic cell of 11.53 by 11.53 Å at 120° (1.15 nm²) that is 30 Å high.", "dft": "Plane-wave PAW DFT in our DFT code, with a cutoff of 510 eV (around which the plane waves fade out), a 2×2 mesh of k-points shifted from Γ by 0.5 and 0.5 of a step, Gaussian smearing of 0.02 eV and a dipole correction. Each gas is one molecule in a box, at the same cutoff. Structures were converged on r²SCAN+rVV10's own forces, to 0.03 eV/Å unless a doubt says otherwise, by our optimiser, in which a learned potential only chooses the next point. Each energy is then a single point with a search for lower electronic states, magnetic ones included. The values in HSE06-D3(BJ), rev-vdW-DF2 and RPBE are such single points on r²SCAN+rVV10's structures, and not those methods' own minima or saddles. RPBE has no dispersion term, so can put a state that dispersion binds, as it does a large adsorbed molecule, far too high.", "search": "Paths were searched with the potential PET-MAD (PET-MAD-S 1.6, learned from r²SCAN without spin), with D3(BJ) added. From 1 choice of reacting atoms it relaxed 103 poses with the bonds half made, tried to climb from 9 of them to saddles, and drove the bonds from 10 other starts, and found 10 paths, repeats included. 2 of the lowest paths were then tried in DFT. The record gives one that runs downhill from the gas if there is one, and otherwise the lowest, preferring those without side reactions. Each saddle has a negative curvature in DFT, and was followed down on both sides. A lower path, or another reaction altogether, may exist. Any barrier between the gas and the path's start wasn't searched for in DFT.", "clusters": "A value “on a cluster” is the slab's in HSE06-D3(BJ), plus the named method's less HSE06-D3(BJ)'s on H9Cl3Si5, which is cut from each structure around the reacting atoms, with H on its 9 cut bonds. A gas is its own cluster. Those runs are our DFT code's, all-electron and scalar-relativistic, with the functionals in x2c-TZVPPall with added diffuse functions, and with no counterpoise correction. CCSD(T) is on restricted Hartree–Fock orbitals, with a frozen core and frozen natural orbitals, in x2c-TZVPPall, and MP2 adds the step to x2c-QZVPPall with diffuse functions, without extrapolating. Whatever the cluster leaves out, such as most of a molecule's binding by dispersion, stays the hybrid's. As a test of the cut, the change from r²SCAN+rVV10 to HSE06-D3(BJ) in the barrier differs by 0.03 eV between cluster and slab, or 4% of that value.", "zero_point_terms": "They are harmonic, from the vibrations of 8 atoms at and around the reacting bonds, with all the others held. Each is for r²SCAN+rVV10's own states, and needn't suit a method whose value is between others.", "warnings": "The optimiser's points go through the program's interface for dynamics, which can warn of a trajectory's energy whenever the search jumps to an unrelated structure. A real change of electronic state at a given structure shows against its single point, and is then listed as a doubt."}, "known_errors": ["This sort of step hasn't been checked against measurements. Where 17 of our saddles' energies from the gas were set against experiments, mostly for small molecules on silicon and metals, r²SCAN+rVV10 was off by 0.38 eV on average (70% of their mean size), and too low in 16. On the same structures the error was 0.30 eV (55%) in rev-vdW-DF2, 0.28 eV (51%) in RPBE.", "In 94 random steps of this kind, a second search with two to four times the tries found a path more than 0.1 eV lower, or one with no barrier, in 6, where barriers averaged 1.0 eV. Six slower ones hadn't ended, and neither search can find a mechanism that wasn't among its routes.", "On our structures, mostly of non-metals, VASP's single points repeated 133 of r²SCAN+rVV10's barriers to 0.008 eV on average (1% of their mean size), and 159 reaction energies to 0.012 eV (1%). A finer k-mesh moved such values by under 0.01 eV on average (under 1%), and by 0.17 eV at most.", "Energies are electronic ones, extrapolated to no smearing, with no zero-point, thermal or entropy terms and no spin–orbit coupling. They hold for this slab and coverage, and the slab's size wasn't varied for this case."], "reacting_bonds": {"site_and_mechanism": "the Si atom enters the Si–Cl bond", "bonds_to_form": ["Si91–Si5", "Si91–Cl89"], "bonds_to_break": ["Si5–Cl89"]}, "outcome": "One saddle was found on the path.", "values": [{"quantity": "barrier", "definition": "The energy of the saddle less that of the path's start.", "eV": {"r²SCAN+rVV10": 0.88, "CCSD(T) on a cluster": 1.12, "HSE06-D3(BJ)": 0.87, "rev-vdW-DF2": 0.94, "RPBE": 1.55, "ωB97M-V on a cluster": 1.11}, "agreement": "The slab's 3 methods with dispersion span 0.07 eV, or 8% of r²SCAN+rVV10's value.", "zero_point_term_to_add_eV": {"r²SCAN+rVV10": 0.01}}, {"quantity": "saddle's energy from the gas", "definition": "The energy of the saddle less that of the reactants apart. It's negative where the saddle lies below the gas's level.", "eV": {"r²SCAN+rVV10": 0.61, "CCSD(T) on a cluster": 0.79, "HSE06-D3(BJ)": 0.51, "rev-vdW-DF2": 0.68, "RPBE": 1.7, "ωB97M-V on a cluster": 0.77}, "agreement": "The slab's 3 methods with dispersion agree on the sign, and span 0.17 eV, or 28% of r²SCAN+rVV10's value. RPBE, without dispersion, has the same sign as r²SCAN+rVV10.", "zero_point_term_to_add_eV": {"r²SCAN+rVV10": 0.02}}, {"quantity": "reverse barrier", "definition": "The energy of the saddle less that of the path's end.", "eV": {"r²SCAN+rVV10": 1.53, "CCSD(T) on a cluster": 1.61, "HSE06-D3(BJ)": 1.51, "rev-vdW-DF2": 1.3, "RPBE": 1.35, "ωB97M-V on a cluster": 1.45}, "agreement": "The slab's 3 methods with dispersion span 0.23 eV, or 15% of r²SCAN+rVV10's value.", "zero_point_term_to_add_eV": {"r²SCAN+rVV10": -0.04}}, {"quantity": "largest rise", "definition": "Each method's own largest rise from one state to a later one, between the reactants and the products, among the states that it calculated. In r²SCAN+rVV10 it's from the path's start to the saddle.", "eV": {"r²SCAN+rVV10": 0.88, "CCSD(T) on a cluster": 1.12, "HSE06-D3(BJ)": 0.87, "rev-vdW-DF2": 0.94, "RPBE": 1.7, "ωB97M-V on a cluster": 1.11}, "agreement": "The slab's 3 methods with dispersion span 0.07 eV, or 8% of r²SCAN+rVV10's value.", "zero_point_term_to_add_eV": {"r²SCAN+rVV10": 0.01}}, {"quantity": "adsorption energy", "definition": "The energy of the path's start less that of the reactants apart. It's negative where the gas binds, before it reacts. Only places near the reacting sites were searched.", "eV": {"r²SCAN+rVV10": -0.28, "CCSD(T) on a cluster": -0.33, "HSE06-D3(BJ)": -0.35, "rev-vdW-DF2": -0.26, "RPBE": 0.15, "ωB97M-V on a cluster": -0.34}, "agreement": "The slab's 3 methods with dispersion agree on the sign, and span 0.09 eV, or 32% of r²SCAN+rVV10's value. RPBE, without dispersion, has the opposite sign to r²SCAN+rVV10.", "zero_point_term_to_add_eV": {"r²SCAN+rVV10": 0.01}}, {"quantity": "reaction energy", "definition": "The energy of the path's end less that of the reactants apart. It's negative where the step releases energy. The product is the minimum in which this path ends, and may not be the lowest.", "eV": {"r²SCAN+rVV10": -0.92, "CCSD(T) on a cluster": -0.83, "HSE06-D3(BJ)": -0.99, "rev-vdW-DF2": -0.62, "RPBE": 0.35, "ωB97M-V on a cluster": -0.67}, "agreement": "The slab's 3 methods with dispersion agree on the sign, and span 0.37 eV, or 40% of r²SCAN+rVV10's value. RPBE, without dispersion, has the opposite sign to r²SCAN+rVV10.", "zero_point_term_to_add_eV": {"r²SCAN+rVV10": 0.06}}], "rate_constants": {"about": "log₁₀ of rates in s⁻¹ over one saddle at one site, by harmonic transition-state theory. Each takes its method's energies, and r²SCAN+rVV10's quantum vibrations of the atoms that the zero-point terms cover, with those under 50 cm⁻¹ raised to that. The spread is that of the methods with dispersion. It isn't the whole error, since tunnelling, other paths, anharmonic motion and the other atoms' entropy are left out. None is given where a barrier is too low for the theory, or from a molecule that the method binds by under 3kT. They haven't been checked against measurements, and aren't rates of growth or etching.", "tables": [{"of": "From the gas over the saddle. It's for a free site and an ideal gas at 1 Torr, and holds while adsorbed molecules mostly desorb again. None is given where they would mostly fill the site.", "rates": [{"celsius": 400, "log10_per_second": {"r²SCAN+rVV10": -4.5, "CCSD(T) on a cluster": -5.9, "HSE06-D3(BJ)": -3.9, "rev-vdW-DF2": -5.1, "RPBE": -12.7, "ωB97M-V on a cluster": -5.8}, "spread_in_decades": 2.0}, {"celsius": 600, "log10_per_second": {"r²SCAN+rVV10": -3.3, "CCSD(T) on a cluster": -4.3, "HSE06-D3(BJ)": -2.7, "rev-vdW-DF2": -3.7, "RPBE": -9.6, "ωB97M-V on a cluster": -4.2}, "spread_in_decades": 1.6}, {"celsius": 800, "log10_per_second": {"r²SCAN+rVV10": -2.4, "CCSD(T) on a cluster": -3.3, "HSE06-D3(BJ)": -2.0, "rev-vdW-DF2": -2.8, "RPBE": -7.6, "ωB97M-V on a cluster": -3.2}, "spread_in_decades": 1.3}, {"celsius": 1000, "log10_per_second": {"r²SCAN+rVV10": -1.8, "CCSD(T) on a cluster": -2.6, "HSE06-D3(BJ)": -1.5, "rev-vdW-DF2": -2.1, "RPBE": -6.2, "ωB97M-V on a cluster": -2.5}, "spread_in_decades": 1.1}]}, {"of": "From the path's start over the saddle. The molecule can desorb instead, so this doesn't rank gases by how readily they react.", "rates": [{"celsius": 400, "log10_per_second": {"r²SCAN+rVV10": 4.2, "CCSD(T) on a cluster": 2.5, "HSE06-D3(BJ)": 4.3, "rev-vdW-DF2": 3.8, "RPBE": null, "ωB97M-V on a cluster": 2.5}, "spread_in_decades": 1.8}, {"celsius": 600, "log10_per_second": {"r²SCAN+rVV10": 5.7, "CCSD(T) on a cluster": 4.4, "HSE06-D3(BJ)": 5.8, "rev-vdW-DF2": 5.4, "RPBE": null, "ωB97M-V on a cluster": 4.4}, "spread_in_decades": 1.4}, {"celsius": 800, "log10_per_second": {"r²SCAN+rVV10": null, "CCSD(T) on a cluster": 5.6, "HSE06-D3(BJ)": 6.8, "rev-vdW-DF2": null, "RPBE": null, "ωB97M-V on a cluster": 5.6}}, {"celsius": 1000, "log10_per_second": {"r²SCAN+rVV10": null, "CCSD(T) on a cluster": null, "HSE06-D3(BJ)": 7.4, "rev-vdW-DF2": null, "RPBE": null, "ωB97M-V on a cluster": null}}]}, {"of": "Backwards from the path's end over the saddle.", "rates": [{"celsius": 400, "log10_per_second": {"r²SCAN+rVV10": 1.7, "CCSD(T) on a cluster": 1.0, "HSE06-D3(BJ)": 1.8, "rev-vdW-DF2": 3.4, "RPBE": 3.0, "ωB97M-V on a cluster": 2.3}, "spread_in_decades": 2.4}, {"celsius": 600, "log10_per_second": {"r²SCAN+rVV10": 4.3, "CCSD(T) on a cluster": 3.8, "HSE06-D3(BJ)": 4.4, "rev-vdW-DF2": 5.6, "RPBE": 5.3, "ωB97M-V on a cluster": 4.8}, "spread_in_decades": 1.8}, {"celsius": 800, "log10_per_second": {"r²SCAN+rVV10": 5.9, "CCSD(T) on a cluster": 5.5, "HSE06-D3(BJ)": 6.0, "rev-vdW-DF2": 7.0, "RPBE": 6.8, "ωB97M-V on a cluster": 6.3}, "spread_in_decades": 1.5}, {"celsius": 1000, "log10_per_second": {"r²SCAN+rVV10": 7.0, "CCSD(T) on a cluster": 6.7, "HSE06-D3(BJ)": 7.1, "rev-vdW-DF2": 7.9, "RPBE": 7.8, "ωB97M-V on a cluster": 7.4}, "spread_in_decades": 1.2}]}]}, "states": {"about": "All of these are r²SCAN+rVV10's, unless a key names another method. An atom's number is its place in the cell, and a bonded neighbour is any atom within about 1.3 times the sum of the covalent radii, which at a saddle can be a mere contact. Energies count from the surface before the step, with any arriving gas far away. An imaginary wavenumber is from DFT's curvature along a direction that the optimiser's model gave, so its size is a lower limit. Bader's charges are left out where their basins were doubtful, and on a slab with covalent bonds between like atoms, where their signs can mislead. Löwdin's are on another scale, and are too positive by the electrons that their orbitals miss, as their mean shows. A slab's gap and edges are those of the whole thin slab at its k-points, surface states and underside included, so they aren't the material's own. Those points omit Γ, so they can overstate even the slab's gap, and serve only to compare states. Where a molecule has no bound empty level, its LUMO is a state of its box. The dipole is the whole cell's, and is positive where its positive end is on top.", "in_order": [{"state": "the surface before the step", "is": "a minimum", "lengths_Å": {"Si5–Cl89": 2.06}, "bonded_neighbours_Å": {"Si5": "Cl89 2.06, Si14 2.35, Si18 2.35, Si17 2.35", "Cl89": "Si5 2.06"}, "loewdin_charges_e": {"Si5": 0.4, "Cl89": -0.2, "mean of all atoms": 0.04}, "gap_eV": {"r²SCAN+rVV10": 1.18, "HSE06-D3(BJ)": 1.61}, "band_edges_from_the_vacuum_eV": {"r²SCAN+rVV10": {"highest_filled": -6.02, "lowest_empty": -4.83}, "HSE06-D3(BJ)": {"highest_filled": -6.34, "lowest_empty": -4.73}}, "dipole_e_Å": -0.7}, {"state": "the arriving gas", "is": "a molecule of SiCl₂", "bonded_neighbours_Å": {"Si91": "Cl92 2.08, Cl93 2.08"}, "loewdin_charges_e": {"Si91": 0.6, "mean of all atoms": 0.06}, "homo_lumo_gap_eV": {"r²SCAN+rVV10": 3.3, "HSE06-D3(BJ)": 4.12}}, {"state": "the path's start", "is": "a minimum", "energy_eV": -0.28, "lengths_Å": {"Si91–Si5": 5.6, "Si91–Cl89": 3.87, "Si5–Cl89": 2.06}, "bonded_neighbours_Å": {"Si5": "Cl89 2.06, Si17 2.35, Si18 2.35, Si14 2.35", "Cl89": "Si5 2.06", "Si91": "Cl93 2.09, Cl92 2.09"}, "loewdin_charges_e": {"Si5": 0.4, "Cl89": -0.19, "Si91": 0.57, "mean of all atoms": 0.04}, "gap_eV": {"r²SCAN+rVV10": 1.18, "HSE06-D3(BJ)": 1.61}, "dipole_e_Å": -0.76}, {"state": "the saddle", "is": "a saddle", "energy_eV": 0.61, "lengths_Å": {"Si91–Si5": 2.78, "Si91–Cl89": 2.3, "Si5–Cl89": 2.27}, "angles_deg": {"Cl89–Si5–Si91": 53, "Si5–Cl89–Si91": 75}, "imaginary_wavenumber_per_cm": 128, "bonded_neighbours_Å": {"Si5": "Cl89 2.27, Si14 2.37, Si18 2.37, Si17 2.41", "Cl89": "Si5 2.27, Si91 2.30", "Si91": "Cl92 2.07, Cl93 2.08, Cl89 2.30"}, "loewdin_charges_e": {"Si5": 0.29, "Cl89": -0.08, "Si91": 0.61, "mean of all atoms": 0.04}, "gap_eV": {"r²SCAN+rVV10": 1.2, "HSE06-D3(BJ)": 1.62}, "dipole_e_Å": -0.79}, {"state": "the path's end", "is": "a minimum", "energy_eV": -0.92, "lengths_Å": {"Si91–Si5": 2.48, "Si91–Cl89": 2.03, "Si5–Cl89": 3.77}, "bonded_neighbours_Å": {"Si5": "Si18 2.39, Si14 2.39, Si17 2.39, Si91 2.48", "Cl89": "Si91 2.03", "Si91": "Cl89 2.03, Cl93 2.03, Cl92 2.03, Si5 2.48"}, "loewdin_charges_e": {"Si5": 0.0, "Cl89": -0.19, "Si91": 0.93, "mean of all atoms": 0.05}, "gap_eV": {"r²SCAN+rVV10": 1.2, "HSE06-D3(BJ)": 1.62}, "dipole_e_Å": -0.72}]}, "structures": {"about": "Positions in Å of the reacting groups and the atoms that hold them, with the vacuum along +z. The slab is periodic in its plane, so two bonded atoms may be printed a cell apart. The minima and saddles are r²SCAN+rVV10's.", "the path's start": "Si5 1.92 5.55 17.67; Si14 1.92 3.33 16.90; Si17 0.00 6.66 16.90; Si18 3.84 6.66 16.90; Cl89 1.92 5.55 19.73; Si91 4.10 4.33 22.69; Cl92 3.76 6.38 22.82; Cl93 2.15 3.59 22.83", "the saddle": "Si5 1.98 5.51 17.92; Si14 1.94 3.33 17.01; Si17 0.07 6.62 16.94; Si18 3.85 6.64 17.02; Cl89 1.01 6.04 19.90; Si91 2.95 4.96 20.46; Cl92 3.71 6.35 21.79; Cl93 2.16 3.59 21.80", "the path's end": "Si5 1.93 5.54 18.00; Si14 1.96 3.37 17.02; Si17 0.02 6.60 17.03; Si18 3.79 6.67 17.02; Cl89 0.07 5.73 21.27; Si91 1.93 5.55 20.48; Cl92 2.99 7.07 21.30; Cl93 2.69 3.87 21.32"}, "run_times": ["relaxations with the learned potential PET-MAD and D3(BJ) (90 atoms): 23 s on 8 vCPUs (AMD EPYC).", "search for the step's paths with the learned potential PET-MAD and D3(BJ) (93 atoms): 628 s on 16 vCPUs (AMD EPYC).", "r²SCAN+rVV10 relaxation in our DFT code, with the learned potential PET-MAD choosing the steps, 2 runs (90 to 93 atoms): 54 to 106 s each on 16 vCPUs (AMD EPYC).", "r²SCAN+rVV10 single point in our DFT code, with a search for lower electronic states, 5 runs (90 to 93 atoms): 123 to 333 s each on 16 vCPUs (AMD EPYC, Intel Xeon).", "r²SCAN+rVV10 relaxation of a molecule in our DFT code, with the learned potential PET-MAD choosing the steps (3 atoms): 15 s on 8 vCPUs (AMD EPYC).", "r²SCAN+rVV10 single point of a molecule in our DFT code, with a search for lower electronic states (3 atoms): 24 s on 8 vCPUs (AMD EPYC).", "r²SCAN+rVV10 search for saddles and their ends in our DFT code, with the learned potential PET-MAD choosing the steps (93 atoms): 578 s on 16 vCPUs (AMD EPYC).", "rev-vdW-DF2 single point of a molecule in our DFT code, with a search for lower electronic states (3 atoms): 11 s on 8 vCPUs (AMD EPYC).", "RPBE single point of a molecule in our DFT code, with a search for lower electronic states (3 atoms): 6 s on 8 vCPUs (AMD EPYC).", "HSE06-D3(BJ) single point of a molecule in our DFT code, with a search for lower electronic states (3 atoms): 16 s on 8 vCPUs (AMD EPYC).", "rev-vdW-DF2 single point in our DFT code, with a search for lower electronic states (90 atoms): 67 s on 16 vCPUs (AMD EPYC).", "RPBE single point in our DFT code, with a search for lower electronic states (90 atoms): 57 s on 16 vCPUs (AMD EPYC).", "HSE06-D3(BJ) single point in our DFT code, with a search for lower electronic states (90 atoms): 21 s on one H200.", "rev-vdW-DF2 single points on 3 structures in our DFT code, with a search for lower electronic states (93 atoms): 207 s on 16 vCPUs (AMD EPYC).", "RPBE single points on 3 structures in our DFT code, with a search for lower electronic states (93 atoms): 167 s on 16 vCPUs (AMD EPYC).", "HSE06-D3(BJ) single points on 3 structures in our DFT code, with a search for lower electronic states (93 atoms): 46 s on one H200.", "r²SCAN+rVV10 force constants by finite differences in our DFT code, 4 runs (90 to 93 atoms): 320 to 654 s each on 16 vCPUs (AMD EPYC, Intel Xeon).", "r²SCAN+rVV10 force constants by finite differences in our DFT code (3 atoms): 42 s on 8 vCPUs (AMD EPYC).", "single points of a molecule or a capped cluster in HSE06-D3(BJ), ωB97M-V, r²SCAN+rVV10, in a triple-zeta basis, in our DFT code, 5 runs (3 to 17 atoms): 6 to 28 s each on 8 vCPUs (AMD EPYC, Intel Xeon).", "CCSD(T) of a molecule or a capped cluster in a triple-zeta basis, with MP2 in a quadruple-zeta one, in our DFT code, 2 runs (3 to 14 atoms): 19 to 54 s each on 8 vCPUs (AMD EPYC, Intel Xeon).", "CCSD(T) of a molecule or a capped cluster in a triple-zeta basis, with MP2 in a quadruple-zeta one, in our DFT code, 3 runs (17 atoms): 73 to 98 s each on 16 vCPUs (AMD EPYC)."]}